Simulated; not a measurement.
{"material": "amorphous Al₀.₉B₀.₁O₁.₅ on 4H-SiC", "family": "amorphous insulators on GaN and silicon carbide", "design": {"channel": "4H-SiC", "host": "Al", "guest": "B", "share": 0.1, "nitrogen": 0}, "what": "one periodic stack of amorphous Al₀.₉B₀.₁O₁.₅ and 4H-SiC(0001), with two interfaces", "formula": "Al43B5C120H24O84Si120", "method": "Quenched from the melt with the learned potential PET-MAD, and partly relaxed in r²SCAN with the channel's inner planes held. The barriers use this stack's line-up, HSE06 edges for the channel, and dielectric-dependent PBE0 edges for the vibrating glass. The channel is two mirrored halves, whose backs are capped with hydrogen and face each other across a gap.", "check_against_measurements": {"summary": "Barriers for holes were compared with 18 photoemission values from three groups, mostly of simple oxides on GaN. A change of insulator within one group's values was 0.63 eV off, against 1.03 eV for predicting no change, but among the metal oxides alone it was hardly better than predicting no change. Barriers for electrons failed the same check (1.6 eV off, no better than no change), and oxynitrides, the interface's own dipole and the other properties are unchecked.", "properties": {"barrier for holes": {"bar": "missed, with an error in a change of 0.63 eV, where 0.5 was allowed and predicting no change gives 1.03", "least_change_taken_as_resolved": "0.65 eV"}}, "failed": {"barrier for electrons": "an error in a change of 1.63 eV, against a bar of 0.50 and 1.60 for predicting no change"}}, "known_limit": "Against 12 measured cases on GaN and SiC, ten of this method's conduction edges were within about 0.8 eV, as often high as low. MgO's was about 3 eV too low, and that of an oxide of Al and Ti 1.5 eV too high. So a change in the barrier for electrons between insulators was no better than predicting none.", "caveats": ["By our own rule, a cell is partly crystallised if its cations' strongest Bragg peak is over half a perfect crystal's. Glassy ones have 0.15 to 0.4 of it, and some lie between.", "The hybrid's gaps of these glasses can miss those of real films by about 2 eV either way. Silica's is 9.9 eV against a measured 8.9 (Afanas'ev and Stesmans, 2000), and MgO's barriers on GaN are 2.3 eV for holes and 0.1 for electrons, against a measured 1.2 and 2.8 (Supardan and colleagues, 2019)."], "against_photoemission": "This very pair wasn't compared. In the check's Al₂O₃ on 4H-SiC, the insulator's conduction edge over the channel's valence edge is 0.82 eV below one group's measured value, and the barrier for holes is 0.71 eV above one group's measured value. This design may miss by another amount.", "quench_ps": 13.8, "partly_crystallised": false, "strongest_bragg_peak_of_the_cations": 0.288, "barriers_ev": {"electrons": 1.612, "holes": 2.623}, "r2scan_gap_at_one_k_point_ev": 2.64, "largest_force_left_ev_angstrom": 0.126, "structure_from_learned_potential": {"lattice_angstrom": [[9.228, 5.328, 0.0], [-9.228, 5.328, 0.0], [0.0, 0.0, 45.905]], "sites_fractional": [["Si", 0.9996, 0.5044, 0.5962], ["Si", 0.1612, 0.8313, 0.5955], ["Si", 0.9986, 0.9988, 0.5971], ["Si", 0.1712, 0.3412, 0.5991], ["Si", 0.3321, 0.6714, 0.5969], ["Si", 0.3316, 0.1632, 0.5989], ["Si", 0.5026, 0.5059, 0.5947], ["Si", 0.6685, 0.8389, 0.5964], ["Si", 0.4994, 0.9989, 0.5978], ["Si", 0.6652, 0.3348, 0.5971], ["Si", 0.8304, 0.6694, 0.5957], ["Si", 0.8303, 0.1697, 0.5975], ["C", 0.1653, 0.668, 0.5825], ["C", 0.3319, 0.9988, 0.584], ["C", 0.1672, 0.1699, 0.5856], ["C", 0.3334, 0.5041, 0.5834], ["C", 0.5002, 0.8347, 0.5832], ["C", 0.4971, 0.3326, 0.5841], ["C", 0.6675, 0.6718, 0.5821], ["C", 0.8357, 0.0054, 0.5835], ["C", 0.664, 0.1676, 0.5834], ["C", 0.8319, 0.5021, 0.5832], ["C", 0.9976, 0.8339, 0.5822], ["C", 0.0015, 0.3361, 0.585], ["Si", 0.1664, 0.6669, 0.5417], ["Si", 0.3334, 0.0001, 0.5424], ["Si", 0.1669, 0.1676, 0.543], ["Si", 0.3329, 0.5006, 0.5421], ["Si", 0.5, 0.8335, 0.5421], ["Si", 0.499, 0.3322, 0.5424], ["Si", 0.667, 0.6679, 0.5414], ["Si", 0.8339, 0.0012, 0.5422], ["Si", 0.6658, 0.1665, 0.5423], ["Si", 0.8331, 0.5003, 0.542], ["Si", 0.9994, 0.8333, 0.5415], ["Si", 0.0005, 0.3335, 0.5427], ["C", 0.1667, 0.5, 0.5285], ["C", 0.3333, 0.8333, 0.5285], ["C", 0.1667, 1.0, 0.5285], ["C", 0.3333, 0.3333, 0.5285], ["C", 0.5, 0.6667, 0.5285], ["C", 0.5, 0.1667, 0.5285], ["C", 0.6667, 0.5, 0.5285], ["C", 0.8333, 0.8333, 0.5285], ["C", 0.6667, 1.0, 0.5285], ["C", 0.8333, 0.3333, 0.5285], ["C", 0.0, 0.6667, 0.5285], ["C", 0.0, 0.1667, 0.5285], ["Si", 0.1667, 0.5, 0.4873], ["Si", 0.3333, 0.8333, 0.4873], ["Si", 0.1667, 1.0, 0.4873], ["Si", 0.3333, 0.3333, 0.4873], ["Si", 0.5, 0.6667, 0.4873], ["Si", 0.5, 0.1667, 0.4873], ["Si", 0.6667, 0.5, 0.4873], ["Si", 0.8333, 0.8333, 0.4873], ["Si", 0.6667, 1.0, 0.4873], ["Si", 0.8333, 0.3333, 0.4873], ["Si", 0.0, 0.6667, 0.4873], ["Si", 0.0, 0.1667, 0.4873], ["C", 0.1667, 0.6667, 0.4735], ["C", 0.3333, 0.0, 0.4735], ["C", 0.1667, 0.1667, 0.4735], ["C", 0.3333, 0.5, 0.4735], ["C", 0.5, 0.8333, 0.4735], ["C", 0.5, 0.3333, 0.4735], ["C", 0.6667, 0.6667, 0.4735], ["C", 0.8333, 0.0, 0.4735], ["C", 0.6667, 0.1667, 0.4735], ["C", 0.8333, 0.5, 0.4735], ["C", 0.0, 0.8333, 0.4735], ["C", 0.0, 0.3333, 0.4735], ["Si", 0.1667, 0.6667, 0.4324], ["Si", 0.3333, 0.0, 0.4324], ["Si", 0.1667, 0.1667, 0.4324], ["Si", 0.3333, 0.5, 0.4324], ["Si", 0.5, 0.8333, 0.4324], ["Si", 0.5, 0.3333, 0.4324], ["Si", 0.6667, 0.6667, 0.4324], ["Si", 0.8333, 0.0, 0.4324], ["Si", 0.6667, 0.1667, 0.4324], ["Si", 0.8333, 0.5, 0.4324], ["Si", 0.0, 0.8333, 0.4324], ["Si", 0.0, 0.3333, 0.4324], ["C", 1.0, 0.5, 0.4188], ["C", 0.1667, 0.8333, 0.4188], ["C", 0.0, 0.0, 0.4188], ["C", 0.1667, 0.3333, 0.4188], ["C", 0.3333, 0.6667, 0.4188], ["C", 0.3333, 0.1667, 0.4188], ["C", 0.5, 0.5, 0.4188], ["C", 0.6667, 0.8333, 0.4188], ["C", 0.5, 1.0, 0.4188], ["C", 0.6667, 0.3333, 0.4188], ["C", 0.8333, 0.6667, 0.4188], ["C", 0.8333, 0.1667, 0.4188], ["Si", 1.0, 0.5, 0.3776], ["Si", 0.1667, 0.8333, 0.3776], ["Si", 0.0, 0.0, 0.3776], ["Si", 0.1667, 0.3333, 0.3776], ["Si", 0.3333, 0.6667, 0.3776], ["Si", 0.3333, 0.1667, 0.3776], ["Si", 0.5, 0.5, 0.3776], ["Si", 0.6667, 0.8333, 0.3776], ["Si", 0.5, 1.0, 0.3776], ["Si", 0.6667, 0.3333, 0.3776], ["Si", 0.8333, 0.6667, 0.3776], ["Si", 0.8333, 0.1667, 0.3776], ["C", 0.1667, 0.6667, 0.3638], ["C", 0.3333, 0.0, 0.3638], ["C", 0.1667, 0.1667, 0.3638], ["C", 0.3333, 0.5, 0.3638], ["C", 0.5, 0.8333, 0.3638], ["C", 0.5, 0.3333, 0.3638], ["C", 0.6667, 0.6667, 0.3638], ["C", 0.8333, 0.0, 0.3638], ["C", 0.6667, 0.1667, 0.3638], ["C", 0.8333, 0.5, 0.3638], ["C", 0.0, 0.8333, 0.3638], ["C", 0.0, 0.3333, 0.3638], ["H", 0.1667, 0.6667, 0.3405], ["H", 0.3333, 0.0, 0.3405], ["H", 0.1667, 0.1667, 0.3405], ["H", 0.3333, 0.5, 0.3405], ["H", 0.5, 0.8333, 0.3405], ["H", 0.5, 0.3333, 0.3405], ["H", 0.6667, 0.6667, 0.3405], ["H", 0.8333, 0.0, 0.3405], ["H", 0.6667, 0.1667, 0.3405], ["H", 0.8333, 0.5, 0.3405], ["H", 0.0, 0.8333, 0.3405], ["H", 0.0, 0.3333, 0.3405], ["Si", 0.0053, 0.5031, 0.0002], ["Si", 0.1654, 0.8339, 0.9982], ["Si", 0.9997, 0.0008, 0.9993], ["Si", 0.1724, 0.3383, 0.9999], ["Si", 0.3396, 0.6749, 0.9998], ["Si", 0.3354, 0.172, 0.9989], ["Si", 0.5042, 0.5027, 0.002], ["Si", 0.6729, 0.84, 0.0002], ["Si", 0.5093, 0.0144, 0.9988], ["Si", 0.6711, 0.3366, 0.0008], ["Si", 0.8368, 0.6738, 0.9997], ["Si", 0.8429, 0.1719, 0.0002], ["C", 0.1706, 0.6714, 0.0134], ["C", 0.3356, 0.0034, 0.0115], ["C", 0.1678, 0.1693, 0.0128], ["C", 0.3373, 0.5043, 0.0137], ["C", 0.5069, 0.8436, 0.0125], ["C", 0.5031, 0.3354, 0.0142], ["C", 0.6695, 0.6711, 0.0137], ["C", 0.8364, 0.0032, 0.0143], ["C", 0.6751, 0.1731, 0.0141], ["C", 0.8369, 0.5058, 0.0127], ["C", 0.0023, 0.8367, 0.0137], ["C", 0.0067, 0.3375, 0.014], ["Si", 0.1673, 0.6678, 0.0545], ["Si", 0.3335, 0.0003, 0.0539], ["Si", 0.1666, 0.167, 0.0544], ["Si", 0.3333, 0.5004, 0.055], ["Si", 0.5013, 0.8358, 0.0544], ["Si", 0.5002, 0.3332, 0.0551], ["Si", 0.6674, 0.6677, 0.0551], ["Si", 0.8337, 0.0004, 0.055], ["Si", 0.6681, 0.1673, 0.0549], ["Si", 0.8341, 0.5013, 0.0545], ["Si", 0.0004, 0.8338, 0.0547], ["Si", 0.0014, 0.3338, 0.055], ["C", 0.1667, 0.5, 0.0684], ["C", 0.3333, 0.8333, 0.0684], ["C", 0.1667, 1.0, 0.0684], ["C", 0.3333, 0.3333, 0.0684], ["C", 0.5, 0.6667, 0.0684], ["C", 0.5, 0.1667, 0.0684], ["C", 0.6667, 0.5, 0.0684], ["C", 0.8333, 0.8333, 0.0684], ["C", 0.6667, 1.0, 0.0684], ["C", 0.8333, 0.3333, 0.0684], ["C", 0.0, 0.6667, 0.0684], ["C", 0.0, 0.1667, 0.0684], ["Si", 0.1667, 0.5, 0.1097], ["Si", 0.3333, 0.8333, 0.1097], ["Si", 0.1667, 1.0, 0.1097], ["Si", 0.3333, 0.3333, 0.1097], ["Si", 0.5, 0.6667, 0.1097], ["Si", 0.5, 0.1667, 0.1097], ["Si", 0.6667, 0.5, 0.1097], ["Si", 0.8333, 0.8333, 0.1097], ["Si", 0.6667, 1.0, 0.1097], ["Si", 0.8333, 0.3333, 0.1097], ["Si", 0.0, 0.6667, 0.1097], ["Si", 0.0, 0.1667, 0.1097], ["C", 0.1667, 0.6667, 0.1234], ["C", 0.3333, 0.0, 0.1234], ["C", 0.1667, 0.1667, 0.1234], ["C", 0.3333, 0.5, 0.1234], ["C", 0.5, 0.8333, 0.1234], ["C", 0.5, 0.3333, 0.1234], ["C", 0.6667, 0.6667, 0.1234], ["C", 0.8333, 0.0, 0.1234], ["C", 0.6667, 0.1667, 0.1234], ["C", 0.8333, 0.5, 0.1234], ["C", 0.0, 0.8333, 0.1234], ["C", 0.0, 0.3333, 0.1234], ["Si", 0.1667, 0.6667, 0.1646], ["Si", 0.3333, 0.0, 0.1646], ["Si", 0.1667, 0.1667, 0.1646], ["Si", 0.3333, 0.5, 0.1646], ["Si", 0.5, 0.8333, 0.1646], ["Si", 0.5, 0.3333, 0.1646], ["Si", 0.6667, 0.6667, 0.1646], ["Si", 0.8333, 0.0, 0.1646], ["Si", 0.6667, 0.1667, 0.1646], ["Si", 0.8333, 0.5, 0.1646], ["Si", 0.0, 0.8333, 0.1646], ["Si", 0.0, 0.3333, 0.1646], ["C", 1.0, 0.5, 0.1781], ["C", 0.1667, 0.8333, 0.1781], ["C", 0.0, 0.0, 0.1781], ["C", 0.1667, 0.3333, 0.1781], ["C", 0.3333, 0.6667, 0.1781], ["C", 0.3333, 0.1667, 0.1781], ["C", 0.5, 0.5, 0.1781], ["C", 0.6667, 0.8333, 0.1781], ["C", 0.5, 1.0, 0.1781], ["C", 0.6667, 0.3333, 0.1781], ["C", 0.8333, 0.6667, 0.1781], ["C", 0.8333, 0.1667, 0.1781], ["Si", 1.0, 0.5, 0.2194], ["Si", 0.1667, 0.8333, 0.2194], ["Si", 0.0, 0.0, 0.2194], ["Si", 0.1667, 0.3333, 0.2194], ["Si", 0.3333, 0.6667, 0.2194], ["Si", 0.3333, 0.1667, 0.2194], ["Si", 0.5, 0.5, 0.2194], ["Si", 0.6667, 0.8333, 0.2194], ["Si", 0.5, 1.0, 0.2194], ["Si", 0.6667, 0.3333, 0.2194], ["Si", 0.8333, 0.6667, 0.2194], ["Si", 0.8333, 0.1667, 0.2194], ["C", 0.1667, 0.6667, 0.2331], ["C", 0.3333, 0.0, 0.2331], ["C", 0.1667, 0.1667, 0.2331], ["C", 0.3333, 0.5, 0.2331], ["C", 0.5, 0.8333, 0.2331], ["C", 0.5, 0.3333, 0.2331], ["C", 0.6667, 0.6667, 0.2331], ["C", 0.8333, 0.0, 0.2331], ["C", 0.6667, 0.1667, 0.2331], ["C", 0.8333, 0.5, 0.2331], ["C", 0.0, 0.8333, 0.2331], ["C", 0.0, 0.3333, 0.2331], ["H", 0.1667, 0.6667, 0.2564], ["H", 0.3333, 0.0, 0.2564], ["H", 0.1667, 0.1667, 0.2564], ["H", 0.3333, 0.5, 0.2564], ["H", 0.5, 0.8333, 0.2564], ["H", 0.5, 0.3333, 0.2564], ["H", 0.6667, 0.6667, 0.2564], ["H", 0.8333, 0.0, 0.2564], ["H", 0.6667, 0.1667, 0.2564], ["H", 0.8333, 0.5, 0.2564], ["H", 0.0, 0.8333, 0.2564], ["H", 0.0, 0.3333, 0.2564], ["O", 0.1477, 0.852, 0.7271], ["O", 0.6463, 0.8214, 0.8244], ["O", 0.8886, 0.2212, 0.8154], ["Al", 0.9108, 0.0653, 0.7479], ["O", 0.777, 0.9358, 0.7715], ["Al", 0.8414, 0.0128, 0.9453], ["O", 0.2967, 0.9888, 0.762], ["O", 0.9608, 0.9617, 0.7242], ["Al", 0.3355, 0.9784, 0.7192], ["O", 0.1982, 0.5643, 0.9192], ["Al", 0.6144, 0.9262, 0.7469], ["O", 0.3398, 0.1969, 0.9639], ["O", 0.549, 0.7421, 0.7305], ["O", 0.6829, 0.3063, 0.8372], ["O", 0.0089, 0.8961, 0.9114], ["O", 0.4883, 0.0899, 0.8747], ["O", 0.9961, 0.9708, 0.6326], ["Al", 0.4077, 0.0026, 0.8421], ["O", 0.1657, 0.6773, 0.6739], ["Al", 0.0079, 0.0848, 0.6936], ["Al", 0.494, 0.8354, 0.8141], ["Al", 0.6074, 0.6287, 0.8252], ["Al", 0.6494, 0.6645, 0.9458], ["Al", 0.1659, 0.1052, 0.8375], ["O", 0.4739, 0.3671, 0.6719], ["O", 0.5093, 0.5039, 0.9655], ["O", 0.4025, 0.8523, 0.9096], ["B", 0.1558, 0.8846, 0.7573], ["Al", 0.6066, 0.163, 0.7139], ["Al", 0.8911, 0.2868, 0.7123], ["O", 0.8113, 0.1742, 0.6331], ["B", 0.8009, 0.5532, 0.906], ["O", 0.4993, 0.9825, 0.6334], ["O", 0.6986, 0.17, 0.6799], ["O", 0.9794, 0.3746, 0.6777], ["Al", 0.9377, 0.6822, 0.7987], ["O", 0.9786, 0.9873, 0.9641], ["O", 0.1899, 0.3523, 0.962], ["O", 0.6634, 0.6737, 0.676], ["O", 0.8021, 0.7187, 0.8116], ["O", 0.3082, 0.0742, 0.8236], ["Al", 0.9947, 0.6547, 0.6589], ["O", 0.1976, 0.3734, 0.6358], ["O", 0.8632, 0.1684, 0.9649], ["O", 0.3153, 0.1374, 0.6347], ["O", 0.5676, 0.2185, 0.7823], ["O", 0.3273, 0.2637, 0.7759], ["Al", 0.8161, 0.3367, 0.6564], ["Al", 0.8156, 0.8286, 0.6552], ["O", 0.6889, 0.8594, 0.6318], ["O", 0.4417, 0.1681, 0.7102], ["Al", 0.4342, 0.6505, 0.7623], ["O", 0.9983, 0.5096, 0.6323], ["O", 0.5151, 0.5185, 0.6301], ["Al", 0.1433, 0.9651, 0.6544], ["O", 0.6913, 0.8391, 0.9635], ["O", 0.6631, 0.3221, 0.9649], ["O", 0.0749, 0.6991, 0.821], ["Al", 0.6528, 0.2682, 0.8768], ["O", 0.7477, 0.3266, 0.7249], ["O", 0.3059, 0.9647, 0.6765], ["Al", 0.1195, 0.366, 0.7451], ["Al", 0.7327, 0.172, 0.8326], ["O", 0.3923, 0.3747, 0.9101], ["Al", 0.3541, 0.3471, 0.9461], ["O", 0.6721, 0.3454, 0.6327], ["O", 0.9966, 0.4286, 0.7401], ["O", 0.0064, 0.4879, 0.9654], ["O", 0.3171, 0.6764, 0.6323], ["O", 0.3535, 0.6833, 0.9654], ["O", 0.5003, 0.9811, 0.7271], ["Al", 0.8599, 0.4815, 0.7456], ["O", 0.0398, 0.8252, 0.7741], ["O", 0.2092, 0.2866, 0.8245], ["B", 0.1686, 0.7012, 0.8406], ["Al", 0.3727, 0.394, 0.802], ["Al", 0.0346, 0.208, 0.807], ["Al", 0.3496, 0.8306, 0.6581], ["Al", 0.9963, 0.7861, 0.9402], ["O", 0.8389, 0.992, 0.6747], ["O", 0.6087, 0.1974, 0.92], ["O", 0.8273, 0.6866, 0.9632], ["O", 0.3249, 0.8053, 0.8352], ["O", 0.9819, 0.8123, 0.6761], ["O", 0.5559, 0.4474, 0.8121], ["Al", 0.6637, 0.3722, 0.8031], ["Al", 0.6617, 0.511, 0.658], ["O", 0.9943, 0.0274, 0.8171], ["O", 0.7016, 0.5947, 0.914], ["O", 0.821, 0.5054, 0.6712], ["O", 0.718, 0.0234, 0.9178], ["O", 0.7628, 0.1782, 0.871], ["B", 0.0375, 0.0204, 0.8982], ["Al", 0.3692, 0.4352, 0.6553], ["O", 0.2892, 0.5017, 0.749], ["O", 0.8665, 0.6301, 0.7299], ["O", 0.1431, 0.8218, 0.6316], ["O", 0.533, 0.058, 0.9632], ["Al", 0.9641, 0.7981, 0.7163], ["O", 0.5631, 0.0196, 0.8236], ["Al", 0.3753, 0.7035, 0.928], ["O", 0.0352, 0.2327, 0.7155], ["Al", 0.3829, 0.1436, 0.7846], ["O", 0.5179, 0.6661, 0.9206], ["O", 0.3396, 0.5441, 0.6797], ["O", 0.1276, 0.6201, 0.8648], ["Al", 0.5487, 0.0163, 0.9068], ["O", 0.9464, 0.6247, 0.9155], ["O", 0.7729, 0.0935, 0.7316], ["Al", 0.8647, 0.1736, 0.8998], ["Al", 0.1581, 0.5132, 0.662], ["B", 0.6019, 0.1949, 0.9497], ["O", 0.4784, 0.8266, 0.7757], ["O", 0.7642, 0.4466, 0.8869], ["Al", 0.0832, 0.4171, 0.9425], ["O", 0.5154, 0.85, 0.6761], ["O", 0.0427, 0.2147, 0.7691], ["O", 0.8301, 0.5007, 0.7842], ["O", 0.1146, 0.0695, 0.8732], ["Al", 0.6801, 0.0087, 0.658], ["Al", 0.5196, 0.5395, 0.8954], ["Al", 0.051, 0.547, 0.8978], ["O", 0.1393, 0.8218, 0.9632], ["O", 0.9732, 0.0975, 0.911], ["Al", 0.3703, 0.1758, 0.6757], ["O", 0.5446, 0.5804, 0.8599], ["Al", 0.8162, 0.891, 0.8062], ["Al", 0.5188, 0.699, 0.6921], ["O", 0.4424, 0.5885, 0.7989], ["O", 0.9654, 0.3555, 0.9107], ["O", 0.8198, 0.6732, 0.6319], ["O", 0.1743, 0.1134, 0.6796]]}, "structure_after_r2scan": {"lattice_angstrom": [[9.228, 5.328, 0.0], [-9.228, 5.328, 0.0], [0.0, 0.0, 45.905]], "sites_fractional": [["Si", 0.9976, 0.5008, 0.5957], ["Si", 0.159, 0.8273, 0.5956], ["Si", 0.9969, 0.9948, 0.5973], ["Si", 0.1694, 0.3367, 0.5988], ["Si", 0.3302, 0.667, 0.5969], ["Si", 0.3288, 0.1587, 0.5993], ["Si", 0.5005, 0.5008, 0.5952], ["Si", 0.6667, 0.8345, 0.5964], ["Si", 0.4976, 0.995, 0.5982], ["Si", 0.6632, 0.3308, 0.597], ["Si", 0.8285, 0.665, 0.5957], ["Si", 0.8287, 0.1656, 0.5973], ["C", 0.164, 0.665, 0.5823], ["C", 0.3303, 0.9955, 0.5843], ["C", 0.1652, 0.1661, 0.5854], ["C", 0.3323, 0.5005, 0.5834], ["C", 0.4986, 0.8313, 0.5834], ["C", 0.4952, 0.3286, 0.5842], ["C", 0.665, 0.6674, 0.5824], ["C", 0.834, 0.0016, 0.5835], ["C", 0.6623, 0.164, 0.5835], ["C", 0.8298, 0.4984, 0.5829], ["C", 0.9958, 0.8304, 0.5821], ["C", 0.9999, 0.3326, 0.5847], ["Si", 0.1663, 0.6665, 0.5417], ["Si", 0.3332, 0.9994, 0.5426], ["Si", 0.1665, 0.1668, 0.543], ["Si", 0.3329, 0.5002, 0.5422], ["Si", 0.4997, 0.8329, 0.5423], ["Si", 0.4986, 0.3314, 0.5425], ["Si", 0.6665, 0.6672, 0.5417], ["Si", 0.8338, 0.0006, 0.5423], ["Si", 0.6654, 0.1658, 0.5424], ["Si", 0.8327, 0.4998, 0.5419], ["Si", 0.999, 0.8326, 0.5416], ["Si", 0.0003, 0.3328, 0.5427], ["C", 0.1667, 0.5, 0.5285], ["C", 0.3333, 0.8333, 0.5285], ["C", 0.1667, 1.0, 0.5285], ["C", 0.3333, 0.3333, 0.5285], ["C", 0.5, 0.6667, 0.5285], ["C", 0.5, 0.1667, 0.5285], ["C", 0.6667, 0.5, 0.5285], ["C", 0.8333, 0.8333, 0.5285], ["C", 0.6667, 1.0, 0.5285], ["C", 0.8333, 0.3333, 0.5285], ["C", 0.0, 0.6667, 0.5285], ["C", 0.0, 0.1667, 0.5285], ["Si", 0.1667, 0.5, 0.4873], ["Si", 0.3333, 0.8333, 0.4873], ["Si", 0.1667, 1.0, 0.4873], ["Si", 0.3333, 0.3333, 0.4873], ["Si", 0.5, 0.6667, 0.4873], ["Si", 0.5, 0.1667, 0.4873], ["Si", 0.6667, 0.5, 0.4873], ["Si", 0.8333, 0.8333, 0.4873], ["Si", 0.6667, 1.0, 0.4873], ["Si", 0.8333, 0.3333, 0.4873], ["Si", 0.0, 0.6667, 0.4873], ["Si", 0.0, 0.1667, 0.4873], ["C", 0.1667, 0.6667, 0.4735], ["C", 0.3333, 0.0, 0.4735], ["C", 0.1667, 0.1667, 0.4735], ["C", 0.3333, 0.5, 0.4735], ["C", 0.5, 0.8333, 0.4735], ["C", 0.5, 0.3333, 0.4735], ["C", 0.6667, 0.6667, 0.4735], ["C", 0.8333, 0.0, 0.4735], ["C", 0.6667, 0.1667, 0.4735], ["C", 0.8333, 0.5, 0.4735], ["C", 0.0, 0.8333, 0.4735], ["C", 0.0, 0.3333, 0.4735], ["Si", 0.1667, 0.6667, 0.4324], ["Si", 0.3333, 0.0, 0.4324], ["Si", 0.1667, 0.1667, 0.4324], ["Si", 0.3333, 0.5, 0.4324], ["Si", 0.5, 0.8333, 0.4324], ["Si", 0.5, 0.3333, 0.4324], ["Si", 0.6667, 0.6667, 0.4324], ["Si", 0.8333, 0.0, 0.4324], ["Si", 0.6667, 0.1667, 0.4324], ["Si", 0.8333, 0.5, 0.4324], ["Si", 0.0, 0.8333, 0.4324], ["Si", 0.0, 0.3333, 0.4324], ["C", 1.0, 0.5, 0.4188], ["C", 0.1667, 0.8333, 0.4188], ["C", 0.0, 0.0, 0.4188], ["C", 0.1667, 0.3333, 0.4188], ["C", 0.3333, 0.6667, 0.4188], ["C", 0.3333, 0.1667, 0.4188], ["C", 0.5, 0.5, 0.4188], ["C", 0.6667, 0.8333, 0.4188], ["C", 0.5, 1.0, 0.4188], ["C", 0.6667, 0.3333, 0.4188], ["C", 0.8333, 0.6667, 0.4188], ["C", 0.8333, 0.1667, 0.4188], ["Si", 1.0, 0.5, 0.3776], ["Si", 0.1667, 0.8333, 0.3776], ["Si", 0.0, 0.0, 0.3776], ["Si", 0.1667, 0.3333, 0.3776], ["Si", 0.3333, 0.6667, 0.3776], ["Si", 0.3333, 0.1667, 0.3776], ["Si", 0.5, 0.5, 0.3776], ["Si", 0.6667, 0.8333, 0.3776], ["Si", 0.5, 1.0, 0.3776], ["Si", 0.6667, 0.3333, 0.3776], ["Si", 0.8333, 0.6667, 0.3776], ["Si", 0.8333, 0.1667, 0.3776], ["C", 0.1667, 0.6667, 0.3638], ["C", 0.3333, 0.0, 0.3638], ["C", 0.1667, 0.1667, 0.3638], ["C", 0.3333, 0.5, 0.3638], ["C", 0.5, 0.8333, 0.3638], ["C", 0.5, 0.3333, 0.3638], ["C", 0.6667, 0.6667, 0.3638], ["C", 0.8333, 0.0, 0.3638], ["C", 0.6667, 0.1667, 0.3638], ["C", 0.8333, 0.5, 0.3638], ["C", 0.0, 0.8333, 0.3638], ["C", 0.0, 0.3333, 0.3638], ["H", 0.1667, 0.6667, 0.3405], ["H", 0.3333, 0.0, 0.3405], ["H", 0.1667, 0.1667, 0.3405], ["H", 0.3333, 0.5, 0.3405], ["H", 0.5, 0.8333, 0.3405], ["H", 0.5, 0.3333, 0.3405], ["H", 0.6667, 0.6667, 0.3405], ["H", 0.8333, 0.0, 0.3405], ["H", 0.6667, 0.1667, 0.3405], ["H", 0.8333, 0.5, 0.3405], ["H", 0.0, 0.8333, 0.3405], ["H", 0.0, 0.3333, 0.3405], ["Si", 0.0031, 0.4992, 0.0002], ["Si", 0.1625, 0.8293, 0.9982], ["Si", 0.9981, 0.9984, 0.9995], ["Si", 0.1705, 0.3345, 0.0006], ["Si", 0.3373, 0.6706, 0.9999], ["Si", 0.3333, 0.1681, 0.9994], ["Si", 0.5017, 0.499, 0.0022], ["Si", 0.67, 0.835, 0.0004], ["Si", 0.5062, 0.0093, 0.9991], ["Si", 0.6683, 0.3327, 0.0007], ["Si", 0.8346, 0.6695, 1.0], ["Si", 0.8413, 0.1689, 0.0001], ["C", 0.1688, 0.6678, 0.0134], ["C", 0.3331, 0.9995, 0.0116], ["C", 0.1662, 0.166, 0.0133], ["C", 0.3356, 0.5013, 0.014], ["C", 0.5045, 0.8396, 0.0126], ["C", 0.5017, 0.3326, 0.0144], ["C", 0.6675, 0.6674, 0.0139], ["C", 0.8337, 1.0, 0.0143], ["C", 0.6732, 0.1697, 0.014], ["C", 0.835, 0.502, 0.0126], ["C", 0.0004, 0.8338, 0.0137], ["C", 0.0046, 0.3342, 0.0143], ["Si", 0.167, 0.667, 0.0544], ["Si", 0.3329, 0.9994, 0.0539], ["Si", 0.1661, 0.1662, 0.0546], ["Si", 0.3331, 0.4999, 0.055], ["Si", 0.5011, 0.8352, 0.0543], ["Si", 0.5001, 0.3327, 0.0551], ["Si", 0.667, 0.667, 0.0551], ["Si", 0.8331, 0.9999, 0.0549], ["Si", 0.668, 0.1668, 0.0548], ["Si", 0.8337, 0.5006, 0.0544], ["Si", 0.0001, 0.8333, 0.0546], ["Si", 0.001, 0.3332, 0.055], ["C", 0.1667, 0.5, 0.0684], ["C", 0.3333, 0.8333, 0.0684], ["C", 0.1667, 1.0, 0.0684], ["C", 0.3333, 0.3333, 0.0684], ["C", 0.5, 0.6667, 0.0684], ["C", 0.5, 0.1667, 0.0684], ["C", 0.6667, 0.5, 0.0684], ["C", 0.8333, 0.8333, 0.0684], ["C", 0.6667, 1.0, 0.0684], ["C", 0.8333, 0.3333, 0.0684], ["C", 0.0, 0.6667, 0.0684], ["C", 0.0, 0.1667, 0.0684], ["Si", 0.1667, 0.5, 0.1097], ["Si", 0.3333, 0.8333, 0.1097], ["Si", 0.1667, 1.0, 0.1097], ["Si", 0.3333, 0.3333, 0.1097], ["Si", 0.5, 0.6667, 0.1097], ["Si", 0.5, 0.1667, 0.1097], ["Si", 0.6667, 0.5, 0.1097], ["Si", 0.8333, 0.8333, 0.1097], ["Si", 0.6667, 1.0, 0.1097], ["Si", 0.8333, 0.3333, 0.1097], ["Si", 0.0, 0.6667, 0.1097], ["Si", 0.0, 0.1667, 0.1097], ["C", 0.1667, 0.6667, 0.1234], ["C", 0.3333, 0.0, 0.1234], ["C", 0.1667, 0.1667, 0.1234], ["C", 0.3333, 0.5, 0.1234], ["C", 0.5, 0.8333, 0.1234], ["C", 0.5, 0.3333, 0.1234], ["C", 0.6667, 0.6667, 0.1234], ["C", 0.8333, 0.0, 0.1234], ["C", 0.6667, 0.1667, 0.1234], ["C", 0.8333, 0.5, 0.1234], ["C", 0.0, 0.8333, 0.1234], ["C", 0.0, 0.3333, 0.1234], ["Si", 0.1667, 0.6667, 0.1646], ["Si", 0.3333, 0.0, 0.1646], ["Si", 0.1667, 0.1667, 0.1646], ["Si", 0.3333, 0.5, 0.1646], ["Si", 0.5, 0.8333, 0.1646], ["Si", 0.5, 0.3333, 0.1646], ["Si", 0.6667, 0.6667, 0.1646], ["Si", 0.8333, 0.0, 0.1646], ["Si", 0.6667, 0.1667, 0.1646], ["Si", 0.8333, 0.5, 0.1646], ["Si", 0.0, 0.8333, 0.1646], ["Si", 0.0, 0.3333, 0.1646], ["C", 1.0, 0.5, 0.1781], ["C", 0.1667, 0.8333, 0.1781], ["C", 0.0, 0.0, 0.1781], ["C", 0.1667, 0.3333, 0.1781], ["C", 0.3333, 0.6667, 0.1781], ["C", 0.3333, 0.1667, 0.1781], ["C", 0.5, 0.5, 0.1781], ["C", 0.6667, 0.8333, 0.1781], ["C", 0.5, 1.0, 0.1781], ["C", 0.6667, 0.3333, 0.1781], ["C", 0.8333, 0.6667, 0.1781], ["C", 0.8333, 0.1667, 0.1781], ["Si", 1.0, 0.5, 0.2194], ["Si", 0.1667, 0.8333, 0.2194], ["Si", 0.0, 0.0, 0.2194], ["Si", 0.1667, 0.3333, 0.2194], ["Si", 0.3333, 0.6667, 0.2194], ["Si", 0.3333, 0.1667, 0.2194], ["Si", 0.5, 0.5, 0.2194], ["Si", 0.6667, 0.8333, 0.2194], ["Si", 0.5, 1.0, 0.2194], ["Si", 0.6667, 0.3333, 0.2194], ["Si", 0.8333, 0.6667, 0.2194], ["Si", 0.8333, 0.1667, 0.2194], ["C", 0.1667, 0.6667, 0.2331], ["C", 0.3333, 0.0, 0.2331], ["C", 0.1667, 0.1667, 0.2331], ["C", 0.3333, 0.5, 0.2331], ["C", 0.5, 0.8333, 0.2331], ["C", 0.5, 0.3333, 0.2331], ["C", 0.6667, 0.6667, 0.2331], ["C", 0.8333, 0.0, 0.2331], ["C", 0.6667, 0.1667, 0.2331], ["C", 0.8333, 0.5, 0.2331], ["C", 0.0, 0.8333, 0.2331], ["C", 0.0, 0.3333, 0.2331], ["H", 0.1667, 0.6667, 0.2564], ["H", 0.3333, 0.0, 0.2564], ["H", 0.1667, 0.1667, 0.2564], ["H", 0.3333, 0.5, 0.2564], ["H", 0.5, 0.8333, 0.2564], ["H", 0.5, 0.3333, 0.2564], ["H", 0.6667, 0.6667, 0.2564], ["H", 0.8333, 0.0, 0.2564], ["H", 0.6667, 0.1667, 0.2564], ["H", 0.8333, 0.5, 0.2564], ["H", 0.0, 0.8333, 0.2564], ["H", 0.0, 0.3333, 0.2564], ["O", 0.1338, 0.8372, 0.7267], ["O", 0.6309, 0.7894, 0.8242], ["O", 0.8735, 0.1866, 0.816], ["Al", 0.8832, 0.0411, 0.7476], ["O", 0.7598, 0.9047, 0.7717], ["Al", 0.8357, 0.0038, 0.9459], ["O", 0.2843, 0.9583, 0.7627], ["O", 0.945, 0.9436, 0.7245], ["Al", 0.3248, 0.9593, 0.7197], ["O", 0.1875, 0.5411, 0.9205], ["Al", 0.588, 0.8894, 0.748], ["O", 0.3373, 0.1908, 0.9645], ["O", 0.5298, 0.7105, 0.7308], ["O", 0.6712, 0.281, 0.8366], ["O", 0.9969, 0.8746, 0.9123], ["O", 0.4781, 0.0695, 0.8753], ["O", 0.9944, 0.9658, 0.6327], ["Al", 0.3953, 0.9748, 0.8435], ["O", 0.1663, 0.6715, 0.6737], ["Al", 0.9996, 0.0688, 0.6944], ["Al", 0.4795, 0.8065, 0.8149], ["Al", 0.5923, 0.5969, 0.8248], ["Al", 0.6451, 0.6555, 0.9456], ["Al", 0.1514, 0.075, 0.8373], ["O", 0.4716, 0.354, 0.6731], ["O", 0.5049, 0.4976, 0.9657], ["O", 0.3895, 0.8345, 0.9105], ["B", 0.1426, 0.8584, 0.7574], ["Al", 0.6086, 0.1292, 0.7174], ["Al", 0.8881, 0.2907, 0.7085], ["O", 0.81, 0.1681, 0.6329], ["B", 0.7907, 0.534, 0.9057], ["O", 0.4974, 0.9769, 0.6339], ["O", 0.7116, 0.1612, 0.6815], ["O", 0.9861, 0.3731, 0.6757], ["Al", 0.9246, 0.6527, 0.7991], ["O", 0.9761, 0.9872, 0.9645], ["O", 0.185, 0.3432, 0.963], ["O", 0.6611, 0.6624, 0.6761], ["O", 0.7878, 0.6876, 0.8118], ["O", 0.2957, 0.0447, 0.8243], ["Al", 0.9947, 0.6482, 0.6587], ["O", 0.1963, 0.366, 0.6353], ["O", 0.8659, 0.1676, 0.9646], ["O", 0.309, 0.1322, 0.6351], ["O", 0.555, 0.1868, 0.7821], ["O", 0.3105, 0.2274, 0.7762], ["Al", 0.8191, 0.3311, 0.6548], ["Al", 0.8127, 0.8167, 0.6549], ["O", 0.6872, 0.8516, 0.6318], ["O", 0.4447, 0.1477, 0.7118], ["Al", 0.4154, 0.6164, 0.7627], ["O", 0.9945, 0.5052, 0.6316], ["O", 0.5106, 0.5043, 0.6308], ["Al", 0.1423, 0.9612, 0.6543], ["O", 0.6876, 0.8303, 0.9636], ["O", 0.6582, 0.3152, 0.9648], ["O", 0.0599, 0.6642, 0.8213], ["Al", 0.6427, 0.2489, 0.8763], ["O", 0.7394, 0.3081, 0.725], ["O", 0.3003, 0.9563, 0.6763], ["Al", 0.097, 0.3417, 0.7453], ["Al", 0.7192, 0.1452, 0.8328], ["O", 0.3825, 0.3622, 0.9108], ["Al", 0.3483, 0.3388, 0.9468], ["O", 0.6709, 0.3387, 0.6328], ["O", 0.9911, 0.4223, 0.7383], ["O", 0.0012, 0.4798, 0.9656], ["O", 0.3131, 0.6687, 0.6324], ["O", 0.353, 0.6767, 0.9656], ["O", 0.4762, 0.9424, 0.7271], ["Al", 0.8473, 0.465, 0.7451], ["O", 0.0285, 0.7944, 0.7746], ["O", 0.1936, 0.2555, 0.8241], ["B", 0.1555, 0.6722, 0.841], ["Al", 0.3569, 0.3609, 0.8015], ["Al", 0.0194, 0.1756, 0.8064], ["Al", 0.35, 0.825, 0.6584], ["Al", 0.9889, 0.763, 0.9401], ["O", 0.8345, 0.9776, 0.6746], ["O", 0.5983, 0.1849, 0.9202], ["O", 0.8231, 0.6779, 0.9633], ["O", 0.311, 0.777, 0.8359], ["O", 0.9771, 0.8035, 0.676], ["O", 0.5403, 0.4149, 0.8117], ["Al", 0.6503, 0.3429, 0.8023], ["Al", 0.6591, 0.4983, 0.6586], ["O", 0.9806, 0.9957, 0.8166], ["O", 0.6946, 0.579, 0.9143], ["O", 0.8215, 0.4964, 0.6714], ["O", 0.707, 0.0107, 0.9192], ["O", 0.7528, 0.1595, 0.871], ["B", 0.0239, 0.9959, 0.8981], ["Al", 0.364, 0.4168, 0.6556], ["O", 0.2705, 0.4661, 0.7499], ["O", 0.8514, 0.6136, 0.7299], ["O", 0.1391, 0.8156, 0.6316], ["O", 0.5291, 0.0503, 0.9634], ["Al", 0.9502, 0.7814, 0.7161], ["O", 0.5496, 0.9901, 0.8248], ["Al", 0.3646, 0.6844, 0.9282], ["O", 0.0038, 0.2091, 0.7155], ["Al", 0.3705, 0.1116, 0.7853], ["O", 0.5125, 0.6542, 0.9201], ["O", 0.3373, 0.5314, 0.679], ["O", 0.1172, 0.5951, 0.8657], ["Al", 0.5349, 0.0003, 0.9087], ["O", 0.9361, 0.6024, 0.9155], ["O", 0.7356, 0.0599, 0.7341], ["Al", 0.8527, 0.1536, 0.8996], ["Al", 0.1644, 0.5113, 0.6608], ["B", 0.5962, 0.1873, 0.9499], ["O", 0.4575, 0.7911, 0.7767], ["O", 0.7511, 0.4279, 0.8864], ["Al", 0.0653, 0.3924, 0.9438], ["O", 0.5147, 0.8386, 0.6758], ["O", 0.0199, 0.1888, 0.7686], ["O", 0.8163, 0.4735, 0.7837], ["O", 0.1013, 0.0412, 0.8731], ["Al", 0.682, 0.9989, 0.6583], ["Al", 0.5126, 0.5233, 0.8956], ["Al", 0.0421, 0.5238, 0.8987], ["O", 0.1333, 0.8107, 0.9634], ["O", 0.9583, 0.0734, 0.91], ["Al", 0.3703, 0.1637, 0.6784], ["O", 0.5345, 0.5536, 0.8599], ["Al", 0.8011, 0.8592, 0.8059], ["Al", 0.514, 0.6845, 0.6918], ["O", 0.4264, 0.5544, 0.7988], ["O", 0.9534, 0.3341, 0.9113], ["O", 0.8174, 0.6654, 0.6319], ["O", 0.1711, 0.1049, 0.6813]]}, "definitions": "The barrier for holes is the channel's valence edge less the insulator's, and that for electrons is the insulator's conduction edge less the channel's. By our own rule, the glass's valence edge passes over one filled level for every 20 anions, which in oxides usually puts it 0.2 to 0.7 eV under the highest, and with nitrogen can put it further. Its conduction edge passes over up to as many empty levels that are spread over fewer than ten atoms.", "run_times": ["r²SCAN and HSE06 on the channel's crystal (8 atoms): 8 s on 16 vCPUs (Intel Xeon).", "melt, quench and vibrations of the glass with PET-MAD, 6 runs (125 atoms): 1,231 to 2,042 s each on 4 vCPUs (AMD EPYC, Intel Xeon).", "r²SCAN relaxation of the glass in the DFT code, 6 runs (125 atoms): 107 to 1,003 s each on 16 vCPUs (AMD EPYC, Intel Xeon).", "levels of the glass in the DFT code, once with HSE06 and twice with dielectric-dependent PBE0, 6 runs (125 atoms): 132 to 288 s each on 16 vCPUs (AMD EPYC, Intel Xeon).", "melt and quench of the insulator on the channel with PET-MAD, 10 runs (300 atoms): 664 to 3,143 s each on 16 vCPUs (AMD EPYC, Intel Xeon).", "r²SCAN relaxation of the stack in the DFT code, 10 runs (396 atoms): 184 to 612 s each on 16 vCPUs (Intel Xeon)."]}